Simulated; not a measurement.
{"subject": "MgZnO₂ with Hf on 3.12% of the Mg sites (6.6×10²⁰ cm⁻³)", "series": ["Dopants on 3.12% of the Mg sites of MgZnO₂ (6.6×10²⁰ cm⁻³)", "Hf on Mg in MgZnO₂"], "host": {"name": "MgZnO₂", "space_group": "Pmc2_1", "conventional_vectors_ang": {"a": [-3.265, 0.0, 0.0], "b": [0.0, 5.614, 0.0], "c": [0.0, 0.0, -5.153]}, "about": "Its lattice was relaxed beforehand in our DFT code, with r²SCAN. It's an ordered model of an alloy whose real crystals are usually disordered.", "conduction_edge_at": "Γ", "valence_edge_at": "Γ"}, "cell": {"about": "One neutral dopant in a periodic cell with the undoped lattice, so the dopants form an ordered array, all of them substitutional, with no pairs, clusters or compensating defects. It doesn't show whether so much can be dissolved, or how much of it would be active in a real sample. In particular, one neutral dopant can't form a negative DX centre by taking another's electron.", "formula": "Mg31Zn32O64Hf", "nearest_dopants_apart_ang": 12.2, "vectors_ang": [[6.529, 0.0, 10.305], [6.529, 0.0, -10.305], [6.529, 11.228, 0.0]]}, "structure": {"method": "r²SCAN in VASP 6.6.1 (our patched build), on a k-mesh of 3×3×3, through Γ, with our own optimiser. PBEsol first relaxed 6 starts with no symmetry in a cell of 64 atoms: the dopant on its site, with its neighbours moved out or in, with a bond broken in either of two ways, and shaken. r²SCAN then relaxed the lowest few there, each with the symmetry that it nearly had, and the best once more with no symmetry and a bond stretched. That search was repeated in a cell of 32 atoms, where free electrons cost more, and its best form, if new, was tried too. The lowest, and up to five others that might be lower at this concentration, were then relaxed in this cell. A form with less symmetry is taken only if it's lower by about 0.03 eV. In r²SCAN, a dopant whose valence differs from the replaced atom's began with a moment, and unless one is given lost it, or was lower without it. A hybrid's own relaxation, which wasn't run, might trap a carrier that this leaves free.", "known_error": "The search can miss a lower form for a dopant with two or more spare electrons. ", "site": "Mg site, beside 4 O", "point_group": "m", "keeps_the_site's_symmetry": true, "dopant's_move_ang": 0.09, "bonds_ang": ["O 1.959", "O 1.962", "O 1.962", "O 1.965"], "the_replaced_atom's_bonds_ang": ["O 1.957", "O 1.957", "O 1.967", "O 1.973"], "atoms_near_the_dopant_ang": ["Hf 0.000 0.000 0.000", "O 0.000 -1.879 0.553", "O 1.664 0.914 0.496", "O -1.664 0.914 0.497", "O 0.000 -0.073 -1.964", "O 0.000 -0.042 2.973", "Zn -1.692 0.944 2.605", "Zn 1.692 0.944 2.605", "Mg 0.000 -1.975 2.581", "Zn -1.705 0.949 -2.708", "Zn 1.705 0.949 -2.708", "Zn 1.657 2.898 -0.105", "Zn -1.657 2.898 -0.105", "Mg 3.344 -0.007 -0.112", "Mg -3.344 -0.007 -0.112", "Mg 0.000 -1.967 -2.711", "Zn -1.720 -2.880 -0.111", "Zn 1.720 -2.880 -0.111", "O 0.000 3.746 0.527", "O -3.268 -1.855 0.513", "O 3.268 -1.855 0.513", "O -1.630 2.797 -2.075", "O 1.630 2.797 -2.075", "O 1.631 -2.810 -2.075", "O -1.631 -2.810 -2.075", "O 3.271 -0.041 -2.070", "O -3.272 -0.041 -2.070"]}, "lattice_strain": {"method": "r²SCAN in VASP 6.6.1 (our patched build): the doped cell's stress, less the undoped cell's and corrected for the plane waves' cutoff and the forces left on its atoms, over the host's stiffness. This is the strain that would free the cell, to first order, averaged over the dopant's orientations. It includes the free carriers' own effect. The bands below are at the undoped lattice, and the gap's further change is the undoped host's under this strain, in r²SCAN.", "known_error": "Against measured lattices, for 17 dopants in Si, Ge, diamond, GaAs, GaSb and two oxides, the median error in the strain over the dopants' density was 0.25 Å³, or 9%, with every sign right, which passed our check. In those oxides, Nb's in SrTiO₃ was 1% too large, and Sn's in In₂O₃ 37% too small. It has no layered host.", "mean_linear_strain_percent": 0.356, "by_axis_percent": {"along a": 0.454, "along b": 0.363, "along c": 0.249}, "linear_strain_over_the_dopants'_density_ang3": 5.37, "gap's_further_change_eV": -0.031}, "bands": {"method": "Each method is a self-consistent run in VASP 6.6.1 (our patched build) on the structure above, with a Gaussian smearing of 0.08 eV and no spin–orbit coupling. Our own script unfolds its orbitals by projecting them on the host's Bloch states. A doped cell's band edge is where most of the weight of the host's edge state has gone, so the dopant's own states may lie in the gap beyond it. Where the dopant splits degenerate states, an edge or valley is the mean of those that fold onto one k-point of the cell. Changes are from the same cell with no dopant, and an edge's own shift is against the mean potential at the cores of the host's atoms beyond the dopant's neighbours. A share on an atom is that of the weight within all the atoms' spheres. Carriers count as free where over half of their orbital (or 35%, if that gives a whole number of them) lies on the host's few states nearest the edge, or nearly all on its nearest dozen, and the edge itself holds some. Two filled orbitals that share one such state evenly count as one. The plane waves reach 430 eV, with the PAW files Hf_pv, Mg_GW, O_GW and Zn_GW. The undoped host's Fermi surface for that many carriers comes from fine k-meshes of its primitive cell, in the same method, at 0 K, and gives the rigid bands' values. The unfolded band's shift and slope at one pair of k-points then give the values with the dopant, and those with the same carriers in a uniform background in its place. Those points lie away from the array's Bragg planes, on HSE06's surface for the nearest of 0.5, 1, 2 or 3 carriers in the cell. An ordered array also slows an orbital just by mixing in the host's states that it folds nearby, as a random alloy wouldn't. So the slope is divided by that which the same mixture of up to 14 of the nearest would have in the rigid bands. The Fermi level and the edges keep the array's repulsion between those states, except among nearly level ones, whose mean is taken. The optical mass is ne²/ε₀ωp², with ωp unscreened, so a measured plasma edge lies lower by about √ε∞. It has no enhancement by phonons. None of these functionals has the carriers' dynamical screening, which narrows a real doped crystal's gap, and only the hybrid has part of their exchange. The absorption edge is the lowest vertical transition that the carriers don't block, whether or not it's allowed, with no excitons or band tails. The band that holds no carriers is taken to shift as its edge does. The array folds host states near the conduction edge onto each other, and the dopant's self-consistent potential mixes them. The scattering potential is the root-mean-square matrix element between those that first become nearly level, about 0.78 eV from the edge and 0.56 Å⁻¹ apart, times the cell's volume. Where a second band is nearly level at the same wavevector, the mean includes the element with it too, which may be zero by symmetry. In the Born approximation the rate of scattering between them goes as its square. It isn't a mobility, and says nothing of scattering between other states. It's left out where the dopant mixes them strongly with further levels. Levels are from the doped cell's valence edge, and their ranges are over the k-points that were run. The dopant's own are the states with over a quarter of their weight on it, within the energies that were looked at.", "known_error": "The masses missed our check against measured plasma energies: for 10 pairs of host and dopant, HSE06's median error was 32%, and the meta-GGAs' 19 to 34%. In HSE06, Mo in In₂O₃ got no mass, and counts as a miss. P in Ge was within 1%, Sn in In₂O₃ about 10% too light, C in GaAs 45% too heavy, and Nb in SrTiO₃ 65% too light. Two labs' masses for Al in ZnO themselves differ by a factor of 1.8. The rise of the absorption edge, or of the Fermi level over the valence edge, missed our check: for 10 donors in oxides and GaN, HSE06's was always above the measured one, by a median of 0.24 eV, or 82%, and the meta-GGAs' by 0.23 to 0.29 eV. It had the right order in 39 of the 41 pairs of one lab's samples that differ by over 0.05 eV. The gap's narrowing by carriers missed our check: for Si in β-Ga₂O₃ and Zn in GaAs, HSE06 gave only about 12% of that inferred from measurements, and the meta-GGAs about 5%. In our tests on F in ZnO and Al in Si, a cutoff of 620 eV with finer grids moved the meta-GGAs' change of gap, Fermi level and mass by at most 1%. For Al in 54 atoms of Si, a finer k-mesh moved HSE06's by 3%, 1% and under 1%. The array's shape matters. For 147 dopants in two shapes of cell, scaled to one concentration, r²SCAN's change of gap differed by a median of 0.012 eV (28% of it), and for one in ten by over 0.04 eV, or more than its own size. Between two shapes of cell, for 120 donors and acceptors in r²SCAN, the dopant's effect on the Fermi level differed by a median of 0.006 eV (2% of its depth), and for one in ten by over 0.04 eV (9%). Its effect on the mass differed by under 4% of the mass for nine in ten.", "r²SCAN, a meta-GGA": {"k_mesh": "3×3×3, through Γ", "spin": "It was run without spin.", "outcome": "Each dopant gives 2 free electrons to the host's conduction band, or 1.3×10²¹ cm⁻³.", "undoped_gap_eV": 2.659, "gap_change_eV": -0.081, "conduction_edge": {"shift_eV": -0.094, "weight_kept_percent": 99, "on_the_dopant_percent": 1.3}, "valence_edge": {"shift_eV": -0.013, "weight_kept_percent": 90, "on_the_dopant_percent": 0.0, "split_between": [{"shift_eV": -0.055, "weight_percent": 27}, {"shift_eV": 0.03, "weight_percent": 57}]}, "free_electrons": {"with_the_dopant": {"fermi_level_above_the_conduction_edge_eV": 1.096, "fermi_level_above_the_valence_edge_eV": 3.674, "absorption_edge's_rise_eV": 1.025, "optical_mass_in_electron_masses": 0.504, "unscreened_plasma_energy_eV": 1.9}, "undoped_in_a_uniform_background": {"gap_change_eV": -0.03, "fermi_level_above_the_conduction_edge_eV": 1.101, "absorption_edge's_rise_eV": 1.082, "optical_mass_in_electron_masses": 0.504, "unscreened_plasma_energy_eV": 1.9}, "undoped_with_rigid_bands": {"fermi_level_above_the_conduction_edge_eV": 1.096, "absorption_edge's_rise_eV": 1.106, "optical_mass_in_electron_masses": 0.505, "optical_mass_by_axis": {"along a": 0.496, "along b": 0.516, "along c": 0.505}, "unscreened_plasma_energy_eV": 1.9, "states_at_the_fermi_level_per_eV_cm3": 2.3e+21}, "rigid_bands'_change_with_spin_orbit_coupling": {"fermi_level's_depth_eV": 0.0, "optical_mass_percent": 0}}, "band_at_the_fermi_surface": {"slope_over_the_undoped_band's": 1.0, "with_only_the_seven_nearest_put_down_to_the_array": 1.0, "with_the_array's_own_slowing": 0.96, "weight_kept_percent": 96, "on_the_dopant_percent": 1.0, "mostly_in_its_shell": "s", "on_the_replaced_atom_when_undoped_percent": 0.3}, "scattering_potential_for_electrons_eV_ang3": 100.0, "dopant's_own_levels": [{"shell": "d", "lies": "in the conduction band", "mean_eV": 5.55, "range_eV": [5.29, 6.4], "filled_percent": 0, "on_the_dopant_percent": 53}], "energies_looked_at_eV": [-1.1, 6.1], "notes": ["The dopant's effect on the Fermi level's depth is uncertain, as another method's note shows."]}, "TASK, a meta-GGA made for band gaps": {"k_mesh": "3×3×3, through Γ", "spin": "It was run without spin.", "outcome": "Each dopant gives 2 free electrons to the host's conduction band, or 1.3×10²¹ cm⁻³.", "undoped_gap_eV": 3.782, "gap_change_eV": -0.157, "conduction_edge": {"shift_eV": -0.168, "weight_kept_percent": 98, "on_the_dopant_percent": 1.4}, "valence_edge": {"shift_eV": -0.011, "weight_kept_percent": 91, "on_the_dopant_percent": 0.0, "split_between": [{"shift_eV": -0.047, "weight_percent": 28}, {"shift_eV": 0.027, "weight_percent": 57}]}, "free_electrons": {"with_the_dopant": {"fermi_level_above_the_conduction_edge_eV": 1.036, "fermi_level_above_the_valence_edge_eV": 4.66, "absorption_edge's_rise_eV": 0.887, "optical_mass_in_electron_masses": 0.509, "unscreened_plasma_energy_eV": 1.89}, "undoped_in_a_uniform_background": {"gap_change_eV": -0.094, "fermi_level_above_the_conduction_edge_eV": 1.033, "absorption_edge's_rise_eV": 0.947, "optical_mass_in_electron_masses": 0.51, "unscreened_plasma_energy_eV": 1.89}, "undoped_with_rigid_bands": {"fermi_level_above_the_conduction_edge_eV": 1.021, "absorption_edge's_rise_eV": 1.029, "optical_mass_in_electron_masses": 0.515, "optical_mass_by_axis": {"along a": 0.502, "along b": 0.531, "along c": 0.513}, "unscreened_plasma_energy_eV": 1.88, "states_at_the_fermi_level_per_eV_cm3": 2.3e+21}}, "band_at_the_fermi_surface": {"slope_over_the_undoped_band's": 1.01, "with_only_the_seven_nearest_put_down_to_the_array": 1.01, "with_the_array's_own_slowing": 0.95, "weight_kept_percent": 94, "on_the_dopant_percent": 1.0, "mostly_in_its_shell": "s", "on_the_replaced_atom_when_undoped_percent": 0.2}, "scattering_potential_for_electrons_eV_ang3": 130.0, "dopant's_own_levels": [{"shell": "d", "lies": "in the conduction band", "mean_eV": 6.35, "range_eV": [5.99, 7.35], "filled_percent": 0, "on_the_dopant_percent": 56}], "energies_looked_at_eV": [-1.2, 7.1], "notes": ["The dopant's effect on the Fermi level's depth is uncertain. Against the uniform background it's +0.00 eV by the sampled k-points, but -0.03 eV by the two cells' own k-meshes, of a depth of 1.04 eV."]}, "LAK, a meta-GGA made for gaps and bonding": {"k_mesh": "3×3×3, through Γ", "spin": "It was run without spin.", "outcome": "Each dopant gives 2 free electrons to the host's conduction band, or 1.3×10²¹ cm⁻³.", "undoped_gap_eV": 2.854, "gap_change_eV": -0.071, "conduction_edge": {"shift_eV": -0.081, "weight_kept_percent": 99, "on_the_dopant_percent": 1.4}, "valence_edge": {"shift_eV": -0.01, "weight_kept_percent": 90, "on_the_dopant_percent": 0.0, "split_between": [{"shift_eV": -0.05, "weight_percent": 28}, {"shift_eV": 0.032, "weight_percent": 55}]}, "free_electrons": {"with_the_dopant": {"fermi_level_above_the_conduction_edge_eV": 1.083, "fermi_level_above_the_valence_edge_eV": 3.866, "absorption_edge's_rise_eV": 1.02, "optical_mass_in_electron_masses": 0.504, "unscreened_plasma_energy_eV": 1.9}, "undoped_in_a_uniform_background": {"gap_change_eV": -0.011, "fermi_level_above_the_conduction_edge_eV": 1.087, "absorption_edge's_rise_eV": 1.084, "optical_mass_in_electron_masses": 0.504, "unscreened_plasma_energy_eV": 1.9}, "undoped_with_rigid_bands": {"fermi_level_above_the_conduction_edge_eV": 1.084, "absorption_edge's_rise_eV": 1.092, "optical_mass_in_electron_masses": 0.505, "optical_mass_by_axis": {"along a": 0.496, "along b": 0.513, "along c": 0.505}, "unscreened_plasma_energy_eV": 1.9, "states_at_the_fermi_level_per_eV_cm3": 2.3e+21}}, "band_at_the_fermi_surface": {"slope_over_the_undoped_band's": 1.0, "with_only_the_seven_nearest_put_down_to_the_array": 1.0, "with_the_array's_own_slowing": 0.96, "weight_kept_percent": 95, "on_the_dopant_percent": 1.1, "mostly_in_its_shell": "s", "on_the_replaced_atom_when_undoped_percent": 0.3}, "scattering_potential_for_electrons_eV_ang3": 110.0, "dopant's_own_levels": [{"shell": "d", "lies": "in the conduction band", "mean_eV": 5.75, "range_eV": [5.45, 6.6], "filled_percent": 0, "on_the_dopant_percent": 54}], "energies_looked_at_eV": [-1.1, 6.3], "notes": ["The dopant's effect on the Fermi level's depth is uncertain, as another method's note shows."]}, "no_result": {"HSE06": "It wasn't run in this cell."}, "agreement": "The methods agree on the number of free carriers. At the undoped lattice the gap narrows in r²SCAN, TASK and LAK. Against the rigid bands', the optical mass changes by no more than 8% in r²SCAN, TASK and LAK."}, "run_times": ["PBEsol relaxation of a doped cell in VASP, 12 runs (32 to 64 atoms): 76 to 1,024 s each on 8 vCPUs (AMD EPYC, Intel Xeon).", "r²SCAN relaxation of a doped cell in VASP, 8 runs (32 to 128 atoms): 960 to 4,379 s each on 32 vCPUs (AMD EPYC, Intel Xeon).", "r²SCAN bands of the doped cell in VASP (128 atoms): 1,758 s on 32 vCPUs (AMD EPYC).", "r²SCAN bands of the undoped cell in VASP (128 atoms): 1,455 s on 32 vCPUs (AMD EPYC).", "r²SCAN bands of the undoped cell with carriers in a uniform background in VASP (128 atoms): 1,811 s on 32 vCPUs (Intel Xeon).", "TASK bands of the doped cell in VASP (128 atoms): 2,013 s on 32 vCPUs (AMD EPYC).", "TASK bands of the undoped cell in VASP (128 atoms): 2,196 s on 32 vCPUs (AMD EPYC).", "TASK bands of the undoped cell with carriers in a uniform background in VASP (128 atoms): 2,818 s on 32 vCPUs (Intel Xeon).", "LAK bands of the doped cell in VASP (128 atoms): 1,727 s on 32 vCPUs (Intel Xeon).", "LAK bands of the undoped cell in VASP (128 atoms): 1,495 s on 32 vCPUs (AMD EPYC).", "LAK bands of the undoped cell with carriers in a uniform background in VASP (128 atoms): 2,332 s on 32 vCPUs (AMD EPYC).", "r²SCAN stress of the doped cell in VASP (128 atoms): 1,766 s on 32 vCPUs (AMD EPYC).", "r²SCAN stress of the undoped cell in VASP (128 atoms): 3,729 s on 32 vCPUs (AMD EPYC)."]}